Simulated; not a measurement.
{"formula": "PdVTe4", "space_group": "Cm", "property": "plasma frequency and Fermi velocity", "method": {"name": "r²SCAN+rVV10", "program": "The DFT code and BoltzTraP2 26.3.1", "known_error": "In our tests on 28 metals, its plasma frequencies missed the measured ones by 13% in the median and were mostly too high, most of all in the magnets Fe and FeSn, at 1.7 and 2.6 times the measured."}, "notes": ["BoltzTraP2 interpolated the bands from 504 irreducible k-points. The sums over the Fermi surface are at 300 K, without spin–orbit coupling. The plasma frequency is Drude's, unscreened. All electrons are taken to have one mean free path λ, which isn't calculated. Correlations that make electrons heavier are left out.", "These are the figures of the magnetic order that is given, and can change much with that order.", "The remaining notes are on the crystal's structure and ground state.", "r²SCAN+rVV10 can give a metal moments that are too large, or that the real one lacks, and can choose the wrong order."], "values": {"plasma_frequency_eV": 2.11, "rms_fermi_velocity_1e5_m_per_s": 3.29, "resistivity_times_mean_free_path_1e-16_ohm_m2": 40.1, "lowest_plasma_frequency_eV": 1.65, "highest_plasma_frequency_eV": 2.44, "resistivity_times_mean_free_path_along_best_axis_1e-16_ohm_m2": 32.7, "resistivity_times_mean_free_path_along_worst_axis_1e-16_ohm_m2": 60.9}, "structure": {"cell": {"a": 13.533, "b": 3.884, "c": 6.398, "beta": 113.75}, "sites": [["Pd", "2a", 0, 0, 0], ["V", "2a", 0.4866, 0, 0.5815], ["Te", "2a", 0.0982, 0, 0.4632], ["Te", "2a", 0.3899, 0, 0.1095], ["Te", "2a", 0.6423, 0, 0.98], ["Te", "2a", 0.8467, 0, 0.5663]], "relaxed_in": "r²SCAN+rVV10", "starting_structure": "a calculated one from the Alexandria database"}, "ground_state": {"method": "r²SCAN+rVV10", "program": "dft", "energy_above_hull_meV_per_atom": 93, "magnetic_order": "antiferromagnetic"}, "notes_on_the_results": {"notes": ["The plasma frequency is 2.44 eV along b, 2.16 at 13° from [10−1] and 1.65 at 29° from [101], with a root mean square of 2.11. On their own k-mesh, these sums have 0.40 states per eV and atom at the Fermi level.", "The resistivity times λ is 32.7 × 10⁻¹⁶ Ω m² along b, 36.0 at 3° from [10−1] and 60.9 at 23° from the normal to the ab plane, with a harmonic mean of 40.1."]}, "run_times": {"this_property": ["r²SCAN+rVV10 single point with band energies, 5 runs (12 atoms, 324 k-points, spin-polarised): from 40 s (bands at 76 k-points) to 99 s (bands at 320 k-points) on 16 vCPUs (AMD EPYC), summing to 6.4 min.", "BoltzTraP2, band interpolation and Boltzmann transport, 3 runs (12 atoms, 16 bands): from 3 s (76 irreducible k-points) to 4 s (504 irreducible k-points) on 4 vCPUs (AMD EPYC), summing to 11 s.", "Together these used 1.7 vCPU-hours."]}}